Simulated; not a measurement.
{"formula": "CaTi4(PO4)6", "space_group": "R-3", "property": "vacancy", "of": {"defect": "Ca vacancy", "charge": 0}, "method": {"name": "r²SCAN supercell, relaxed in a fixed cell", "program": "dft", "known_error": "In 25 pure metals the vacancy's energy was 0.3 eV from the measured one on average and up to 1.1 eV off, and five vacancies other than O's in compounds with a gap were 0.2 to 1.1 eV too low; no alloy or metallic compound was checked, and of magnetic compounds only two oxides, whose O vacancies were 0.3 and 0.9 eV too high."}, "notes": ["It is in a supercell of 140 atoms that repeats every 12.2 Å.", "In the compound the chemical potential of Ca is at most its element's, and wherever it is lower, the vacancy costs less by as much.", "Only the neutral defect was calculated, though in a crystal with a gap a charged one may cost less.", "The remaining notes are on the crystal's structure and ground state.", "In a wide-gap oxide of Ti, V, Nb, Ta, Mo or W, the gap in r²SCAN is typically 0 to 15% below the measured edge of absorption, by our tests."], "caution": "Some of these results are doubtful; see the notes after them.", "structure": {"cell": {"a": 8.402, "c": 22.045}, "sites": [["Ca", "3a", 0, 0, 0], ["Ti", "6c", 0, 0, 0.1479], ["Ti", "6c", 0, 0, 0.3583], ["P", "18f", 0.0055, 0.2873, 0.7477], ["O", "18f", 0.0015, 0.812, 0.1929], ["O", "18f", -0.0089, 0.8171, 0.9135], ["O", "18f", 0.0666, 0.2134, 0.6949], ["O", "18f", 0.0672, 0.2165, 0.4047]], "relaxed_in": "r²SCAN", "starting_structure": "a calculated one from the Materials Project"}, "values": {"formation_energy_with_its_atom_put_in_its_element_eV": 11.03, "the_same_with_no_atom_moved_eV": 11.64, "element_as": "fcc Ca (space group Fm-3m)", "change_of_net_moment_muB": 2.0}, "ground_state": {"method": "r²SCAN", "program": "dft", "energy_above_hull_meV_per_atom": 0, "magnetic_order": "none"}, "notes_on_the_results": {"notes": ["Relaxing moves the nearest atoms: 6 O by 0.11 Å outwards.", "The crystal's gap in r²SCAN is 3.34 eV, and the vacancy leaves 2.0 empty states about 0.1 eV above the valence band.", "Many real oxides, nitrides and halides trap a hole on one or two anions beside a cation's vacancy, and a functional without exact exchange tends to spread it. So such a vacancy's empty levels may lie much deeper in the gap, and nothing here shows that it is a shallow acceptor.", "A learned potential (PET-OMat) gave DFT its first guess, and found no other low minimum by pushing the atoms around this vacancy. A further starting structure for DFT had a new bond between two of the vacancy's anions. That gave no clearly lower form."]}, "run_times": {"this_property": ["The learned potential PET-OMat, relaxations of a supercell with a vacancy (139 atoms, 1 defect position): 2.0 min on 16 vCPUs (Intel Xeon).", "r²SCAN relaxation in a fixed cell, 5 runs (4 k-points): from 32 s (139 atoms, 6 steps) to 2.0 min (139 atoms, spin-polarised, 5 steps) on 16 vCPUs, summing to 5.6 min.", "r²SCAN single point, 11 runs: from 16 s (35 atoms, 108 k-points) to 2.4 min (139 atoms, 4 k-points, spin-polarised) on 16 vCPUs (Intel Xeon), summing to 15 min.", "r²SCAN single point (35 atoms, 16 k-points): 14 s on 4 vCPUs (Intel Xeon).", "Together these used 6.1 vCPU-hours.", "Its runs, timed or not, include those on the perfect crystal, but not any shared ones behind its element's energy."]}}